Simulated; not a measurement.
{"formula": "Ge2P2S6", "space_group": "P2_1/c", "property": "spin–orbit splittings at the band edges", "method": {"name": "r²SCAN with spin–orbit coupling", "program": "dft", "known_error": "In our tests on 11 semiconductors with no atom heavier than tellurium, r²SCAN's split-off energies were typically 5% under the measured ones (in Carrier and Wei, arXiv:cond-mat/0403409), while its gaps are usually too narrow, and its spin splittings have had only one test against measurement (Sakano et al., arXiv:1205.3005)."}, "notes": ["The bands, and so the gap, were made self-consistent with spin–orbit coupling, with no atom moved.", "The crystal has an inversion, which with time reversal keeps every level twofold, so no band's spins are split.", "Coordinates of k are in the reciprocal axes of the conventional cell.", "The remaining notes are on the crystal's structure and ground state.", "The gap in r²SCAN is typically 20 to 30% too narrow, by our tests."], "structure": {"cell": {"a": 6.346, "b": 7.65, "c": 11.441, "beta": 123.63}, "sites": [["Ge", "4e", 0.2522, 0.1827, 0.2061], ["P", "4e", 0.3734, 0.6021, 0.4231], ["S", "4e", 0.1416, 0.0094, 0.732], ["S", "4e", 0.1818, 0.6905, 0.5076], ["S", "4e", 0.4017, 0.2006, 0.5665]], "relaxed_in": "r²SCAN", "starting_structure": "a guess, made by putting other elements into another crystal's structure, and relaxing or resizing it with learned potentials"}, "values": {"r²SCAN_gap_without_the_coupling_eV": 2.27, "r²SCAN_gap_with_the_coupling_eV": 2.26, "valence_top_at": "zone-boundary point k = (0.5, 0, 0)", "conduction_bottom_at": "zone-boundary point k = (0.5, 0, 0)", "valence_spin_splitting_meV": 0, "valence_spin_splitting_coefficient_α_eV_Å": 0, "conduction_spin_splitting_meV": 0, "conduction_spin_splitting_coefficient_α_eV_Å": 0}, "ground_state": {"method": "r²SCAN", "program": "dft", "energy_above_hull_meV_per_atom": 46, "magnetic_order": "none"}, "notes_on_the_results": {"notes": ["Without the coupling, neither edge is a threefold level that lies clear of the other bands, so no split-off energy is given.", "The remaining notes are on the crystal's structure and ground state.", "Another structure of this formula, one built by analogy with a form of SnPS₃, in space group Pc, whose strongest bonds, judged by their lengths, form layers, lies 19 meV per atom below the crystal."]}, "run_times": {"this_property": ["r²SCAN+SOC single point with band energies (20 atoms, 24 k-points, with a search for the band edges over many further k-points): 21 s on 16 vCPUs (AMD EPYC)."]}}